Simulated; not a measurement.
{"formula": "Na3Cr3TiS8", "space_group": "R-3m", "property": "magnetic ground state among collinear orders", "method": {"name": "r²SCAN", "program": "dft", "known_error": "On insulators without a U in our tests, it told rightly whether a magnet has a net moment or is an antiferromagnet in 124 of 135, missed measured ordered moments by 0.4 μB on average, and gave an order to 9 of 22 that really have none. Its competing phases and elements may have used any of our builds. Put on one zero, their energies agreed within 0.13 meV per atom in nine of ten, but about one magnetic run in fifty ended in another state."}, "notes": ["The moments are spins alone, and a site's is that within a sphere whose radius is about 0.4 of its atom's shortest bond.", "A label such as S1 counts that element's sites, in the structure's order."], "caution": "Some of these results are doubtful; see the notes after them.", "values": {"magnetic_order": "antiferromagnetic", "kind_of_order_is_decided_in_this_method": true, "net_moment_μB_per_formula_unit": 0.0, "site_moments_μB": {"Cr": [2.73, -2.73], "S1": [0.06, -0.06, 0.02, -0.02], "S2": [0.04, -0.04, 0.0]}, "list_of_orders": [{"order": "the ground state's order (spins opposed in 1/3 of the Cr–Cr pairs at 3.52 Å, 2/3 at 6.10 Å and 2/3 at 6.91 Å)", "energy_meV_per_magnetic_atom": -1.7}, {"order": "spins opposed in none of the Cr–Cr pairs at 3.52 Å, none at 6.10 Å and all at 6.91 Å", "energy_meV_per_magnetic_atom": -0.5}, {"order": "parallel spins", "energy_meV_per_magnetic_atom": 0}, {"order": "spins opposed in 2/3 of the Cr–Cr pairs at 3.52 Å, 1/3 at 6.10 Å and 1/3 at 6.91 Å", "energy_meV_per_magnetic_atom": 3.9}]}, "structure": {"cell": {"a": 7.026, "c": 19.857}, "sites": [["Na", "9d", 0.5, 0, 0.5], ["Cr", "9e", 0.5, 0, 0], ["Ti", "3a", 0, 0, 0], ["S", "6c", 0, 0, 0.2668], ["S", "18h", 0.1652, 0.8348, 0.599]], "relaxed_in": "r²SCAN", "starting_structure": "a calculated one from the Alexandria database"}, "ground_state": {"method": "r²SCAN", "program": "dft", "energy_above_hull_meV_per_atom": 7}, "notes_on_the_results": {"notes": ["By their coarse meshes of k-points, the list's energies can be several meV off.", "Spins are opposed in 1/3 of the Cr–Cr pairs at 3.51 Å. The spins form (012) layers 2.6 Å apart, two up and two down.", "This is the lowest state found from seven collinear starts. The list's distances and energies, per Cr, are from rougher runs with fewer k-points, on the structure relaxed from parallel spins. With the two compared states relaxed and with the full k-points, this state lies 4.5 meV per Cr below parallel spins. The list leaves out further states, from +12.7 up.", "In its magnetic order, a distortion strains the crystal by up to 0.2% and shifts atoms by up to 0.02 Å, which is averaged out in the structure that is given.", "Without a U, the gap in r²SCAN of a compound with moments on an open d shell can be several times too narrow."]}}